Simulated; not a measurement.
{"property": "adsorption energy beyond DFT", "adsorbate": "EtSH", "adsorbate_name": "ethanethiol", "adsorbate_formula": "C2H6S", "surface": "amorphous SiO₂ with 4.1 OH per nm²", "series": ["Adsorption of H2S and the thiols, RSH, on amorphous SiO₂ with 4.1 OH per nm², changing the group R", "Adsorption of ethyl compounds, EtX, on amorphous SiO₂ with 4.1 OH per nm², changing the head group X", "Adsorption of EtSH on hydroxylated amorphous oxides, changing the oxide", "Adsorption of EtSH on hydroxylated SiO₂, changing its form and face", "Adsorption of EtSH on the metals, nitrides and oxides that meet in selective deposition, changing the surface", "Adsorption of EtSH on amorphous SiO₂, changing how the surface is ended"], "definition": "The energy of the slab with one adsorbate, less those of the relaxed clean slab and the free adsorbate, so that a negative one means binding. It has no zero-point, thermal or spin–orbit term.", "slab": "The slab was cut from a glass that the learned potential PET-MAD-S 1.6 quenched from the melt, and that r²SCAN+rVV10 relaxed to zero stress. Its lower part is held, and the cut bonds there are capped with H or OH. That potential chose which silanols to condense, and annealed the top, and r²SCAN+rVV10 then chose among several forms. Its cell has 60 O, 29 Si and 12 H, and one adsorbate on one side, which is 0.69 per nm².", "structures": "A value beyond DFT is from single points on r²SCAN+rVV10's lattice and structures, and not at its own minimum. The structure with the adsorbate is the lowest found in which it stays whole, from poses that learned potentials proposed. No atom of it is within bonding distance of the surface. It accepts 1 hydrogen bond.", "methods": {"RPA": "Exact exchange and the RPA's correlation on PBEsol's orbitals, with PAW, cutoffs of 570 eV for the orbitals and 200 eV for the response, and the DFT code's own corrections for that cutoff and for the mesh. It takes the whole slab, without spin, in a cell 22 Å high, with the Γ point, and the free adsorbate in a box. rSE adds renormalised single excitations.", "CCSD(T)-corrected": "The slab's value in RPA+rSE, plus CCSD(T)'s less RPA+rSE's on the slab's atoms that lie round the adsorbate, which are cut alike from the clean slab. With H on their 17 cut bonds they make a cluster of 3 separate pieces, H12O8Si6, H6O3Si2 and H2O. CCSD(T) is MP2, extrapolated from triple- and quadruple-zeta sets with half of the counterpoise correction, plus its difference from MP2 in the smaller set, with frozen cores, frozen natural orbitals and a tolerance of 1 meV. The sets are correlation-consistent, with diffuse functions on O and S. The cluster's RPA is extrapolated like its MP2, and its functionals take the larger set.", "the functionals": "Plane-wave PAW DFT, with a dipole correction and Gaussian smearing of 0.01 eV, extrapolated to none. r²SCAN+rVV10 relaxed the slabs at a cutoff of 570 eV with the Γ point. rev-vdW-DF2, RPBE-D3, HSE06-D3 and ωB97M-V are self-consistent single points on those structures, at 510 eV (570 for ωB97M-V). D3 is the dftd3 library's, with zero damping for RPBE and Becke–Johnson damping for HSE06. The free adsorbate is in a box, at Γ, relaxed from a conformer that the learned potential OrbMol chose. The DFT code's cutoffs are the middle of a smooth edge, and its single points have its search for lower electronic states. The slab's runs have no spin, and that with the adsorbate was tested for a magnetic state."}, "known_errors": {"beyond DFT": "Against 14 measured energies of small molecules on hydroxylated silica, CCSD(T)-corrected erred by 0.43 eV (79%) on average, nearly all by binding too strongly, which missed our marks; r²SCAN+rVV10 erred by 0.51 eV (95%) in the same cases. All but one set a powder against the best site of one patch of glass, which is a hollow or a strained Si. In tests of convergence alone, a finer mesh or a higher response cutoff moved the RPA by 0.01 eV (1%) on average. A larger cluster moved the corrected value by 0.01 eV (1%). It also keeps the difference between RPA+rSE in plane waves and in Gaussians, which was 0.02 eV (2%) on average and 0.09 eV at most.", "the functionals": "Against 14 measured energies of small molecules on hydroxylated silica, r²SCAN+rVV10 failed our check. It missed them by 0.51 eV on average (95% of their mean), mostly binding too strongly, and changes between like cases by 0.30 eV (326%). The other methods' errors in the energies were 83% in rev-vdW-DF2, 78% in RPBE-D3, 101% in HSE06-D3 and 93% in ωB97M-V. All but one of those cases set a powder against the best site of a small patch of glass, which has deep hollows and strained Si. They leave out additions across a Si–O bond, by a rule made after the first results. On quartz, the one crystal, r²SCAN+rVV10's error was 5%. In 76 adsorptions of molecules on silicon and, less often, its oxide and nitride, mostly weak ones, the mean differences from our values corrected to CCSD(T) were 8% (0.05 eV) for r²SCAN+rVV10, 10% for rev-vdW-DF2, 12% for ωB97M-V, 15% for RPBE-D3 and 17% for HSE06-D3. In 70 random cases, two searches that were at least as thorough as this one differed by over 0.05 eV in five (by up to 1.2 eV, or about 50%), and in a sixth only one of them found a minimum with the molecule whole. So a lower structure is missed in a few per cent or more. In 25 cases, 1.3 to 2 times the area moved the energy by 0.02 eV on average (1%), and 0.19 at most. In 27 cases on nine crystalline faces, a slab half as thick again moved it by 0.01 eV on average (1%) and 0.08 at most, but on rutile TiO₂(110) the thickness moved it by up to 0.3 eV (12%). "}, "notes": ["This is one patch of 1.5 nm² of one glass, whose sites differ from each other and from other patches'. It has strained small rings, and hollows about 5 Å deep.", "The energies here count from a higher, metastable form."], "adsorption_energy_eV": {"CCSD(T)-corrected": -0.64, "RPA+rSE": -0.69, "RPA": -0.55, "r²SCAN+rVV10": -0.74, "rev-vdW-DF2": -0.71, "RPBE-D3": -0.74, "HSE06-D3": -0.82, "ωB97M-V": -0.72}, "agreement": "All the methods agree on the sign.", "by_how_much_each_binds_more_than_that_CCSD(T)_value_percent": {"RPA+rSE": 8, "RPA": -14, "r²SCAN+rVV10": 16, "rev-vdW-DF2": 11, "RPBE-D3": 16, "HSE06-D3": 28, "ωB97M-V": 12}, "parts_of_RPA+rSE_eV": {"without_correlation": 0.3, "RPA_correlation": -0.85, "single_excitations": -0.14}, "the_cluster": {"adsorption_energy_on_it_alone_eV": {"r²SCAN+rVV10": -0.61, "ωB97M-V": -0.56, "Hartree–Fock": 0.1, "MP2": -0.55, "RPA": -0.45, "RPA+rSE": -0.59, "CCSD(T)": -0.54}, "the_slab's_CCSD(T)_value_with_r²SCAN+rVV10_in_place_of_RPA+rSE_eV": -0.67, "whole_counterpoise_correction_of_extrapolated_MP2_eV": 0.014, "largest_T1_diagnostic": 0.012, "structure": {"about": "In Å, with z along the outward normal. The cluster's last 17 H are its caps.", "adsorbate": ["C 0.00 0.00 0.00", "C -1.40 0.05 0.57", "S -1.70 1.56 1.55", "H 0.15 -0.94 -0.52", "H 0.16 0.81 -0.71", "H 0.75 0.08 0.79", "H -2.16 -0.02 -0.21", "H -1.57 -0.77 1.28", "H -1.23 2.44 0.65"], "cluster": ["O -4.03 0.41 -3.43", "Si -2.41 0.45 -3.32", "Si -5.30 -0.51 -3.06", "Si -1.69 -2.58 -2.84", "O -1.76 -0.95 -2.77", "O -2.02 1.71 -2.33", "O -0.76 -3.28 -1.71", "Si -2.54 3.26 -2.24", "O 3.41 -0.11 -1.46", "O -4.05 3.30 -1.64", "Si 2.44 -3.64 -0.60", "Si 3.68 -1.01 -0.10", "Si -2.53 5.59 -0.61", "O 2.55 -2.16 -0.02", "Si -4.57 3.75 -0.14", "O -3.56 4.90 0.44", "O -1.74 4.30 -1.26", "O -4.50 -2.10 0.82", "H -4.76 -1.50 1.52", "O 3.58 -0.10 1.20", "H 3.85 0.84 1.09", "O -4.64 2.47 0.85", "H -3.78 2.08 1.14", "H -1.94 0.71 -4.70", "H -5.39 -1.66 -3.99", "H -6.58 0.23 -3.18", "H -5.03 -1.01 -1.69", "H -1.25 -3.05 -4.18", "H -3.08 -3.08 -2.63", "H -0.40 -4.07 -1.31", "H -2.32 3.87 -3.57", "H 3.70 -0.30 -2.35", "H 2.36 -3.60 -2.08", "H 1.16 -4.18 -0.09", "H 3.51 -4.58 -0.16", "H 4.94 -1.80 -0.15", "H -3.38 6.37 -1.55", "H -1.50 6.55 -0.14", "H -5.95 4.29 -0.24", "H -5.05 -2.15 0.03"]}}, "run_times": ["r²SCAN+rVV10 and ωB97M-V on capped clusters or the free adsorbate, in a quadruple-zeta basis, in the DFT code (49 atoms): 10 s on one H200.", "r²SCAN+rVV10 and ωB97M-V on capped clusters or the free adsorbate, in a quadruple-zeta basis, in the DFT code (9 atoms): 4 s on 16 vCPUs (AMD EPYC).", "MP2 on capped clusters or the adsorbate, in triple- and quadruple-zeta bases, in the DFT code (49 atoms): 130 s on one H200.", "MP2 on capped clusters or the adsorbate, in triple- and quadruple-zeta bases, in the DFT code (9 atoms): 4 s on 16 vCPUs (AMD EPYC).", "the RPA on PBEsol's orbitals, for capped clusters or the adsorbate, in triple- and quadruple-zeta bases, in the DFT code (49 atoms): 140 s on one H100.", "the RPA on PBEsol's orbitals, for capped clusters or the adsorbate, in triple- and quadruple-zeta bases, in the DFT code (9 atoms): 6 s on 16 vCPUs (AMD EPYC).", "CCSD(T) on capped clusters or the free adsorbate, in a triple-zeta basis, in the DFT code (49 atoms): 41 s on one H200.", "CCSD(T) on capped clusters or the free adsorbate, in a triple-zeta basis, in the DFT code (9 atoms): 5 s on 16 vCPUs (AMD EPYC).", "the RPA on PBEsol's orbitals, in the DFT code, 2 runs (101 to 110 atoms): 61 to 70 s each on one H200.", "the RPA on PBEsol's orbitals, for the free adsorbate, in the DFT code (9 atoms): 20 s on one H200."]}